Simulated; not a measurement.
{"formula": "InCrF6", "space_group": "R-3", "property": "quasiparticle band gap", "method": {"name": "G₀W₀ from r²SCAN, without phonons or spin–orbit coupling, but for the values that name the coupling", "program": "VASP 6.6.1", "known_error": "In our tests on 16 magnetic insulators of 3d metals, G₀W₀ from r²SCAN missed the measured gap, mostly an optical one, by 0.35 eV on average and by 1.1 at worst, and was usually too narrow. Our tests of G₀W₀ on magnets broadened the response by 0.4 eV, and not by 0.1 as here, and didn't use VASP's spectral method."}, "notes": ["The d orbitals of Cr are filled as in the ground state, but neither r²SCAN nor G₀W₀ has a U.", "Excitations within a partly filled d shell can absorb light far below this gap.", "VASP gives the quasiparticle levels, in the ground state's magnetic order, and our own scripts extrapolate them in k-points and basis and interpolate them between k-points.", "Coordinates of k are in the reciprocal axes of the conventional cell.", "The remaining notes are on the crystal's structure and ground state.", "r²SCAN+U can choose the wrong magnetic order, or give one to a crystal that really has none."], "caution": "Some of these results are doubtful; see the notes after them.", "structure": {"cell": {"a": 5.101, "c": 13.919}, "sites": [["In", "3a", 0, 0, 0], ["Cr", "3b", 0, 0, 0.5], ["F", "18f", 0.0171, 0.3747, 0.2466]], "relaxed_in": "r²SCAN+U (U = 1 eV on Cr)", "starting_structure": "a calculated one, made by putting other elements into a structure from the Materials Project or the Crystallography Open Database and relaxing it with the learned potential PET-OMat"}, "values": {"band_gap_eV": 6.26, "gap_type": "direct, or nearly so", "valence_top_at": "zone-boundary point k = (0, 0.5, 1)", "conduction_bottom_at": "zone-boundary point k = (0, 0.5, 1)", "least_direct_gap_eV": 6.26, "numerical_error_eV": 0.07, "band_gap_with_spin_orbit_eV": 6.26, "band_gap_in_r²SCAN_eV": 3.02, "distance_between_the_two_spins'_valence_tops_eV": 3.24, "distance_between_the_two_spins'_conduction_bottoms_eV": 0.42, "quasiparticle_weight_at_valence_top": 0.75, "quasiparticle_weight_at_conduction_bottom": 0.78}, "ground_state": {"method": "r²SCAN+U", "program": "our DFT code", "energy_above_hull_meV_per_atom": 0, "band_gap_eV": 3.53, "magnetic_order": "ferromagnetic", "kind_of_order_is_decided_in_this_method": false}, "notes_on_the_results": {"notes": ["Both edges belong to the majority spin.", "Other k-points, in another valley or along a flat band, lie so near an edge in energy that whether the gap is direct is too close to tell.", "The valence top of the majority spin lies 3.24 eV above the other spin's, and the conduction bottom of the majority spin lies 0.42 eV below the other spin's. The two bottoms lie 0.75 eV apart in r²SCAN+U and 0.65 eV apart in r²SCAN.", "By their charge within the atoms' spheres, the states at the top are 73% Cr d and 21% F p, and those at the bottom 64% Cr d. Those at the other spin's bottom are 20% In s, 12% F p and 10% F s. In these runs r²SCAN's own gap is 3.02 eV. The electrons' permittivity ε∞, in the RPA on r²SCAN's orbitals, is 2.4 on the finest mesh. The quasiparticles' weights Z are 0.75 at the top and 0.78 at the bottom.", "Convergence: meshes of 8 and 16 k-points, with the screening and the empty bands cut off at 100 eV, put the two edge states 6.38 eV apart. Extrapolating the mesh changes that by 0.00 eV, and extrapolating the basis by −0.12 eV. These steps are numerical, and only their sum is G₀W₀'s gap. The basis's effect was found on a coarse mesh, with cutoffs of up to 400 eV, and carried to these states by a fit on their orbitals. The gap's numerical error is about ±0.07 eV, mostly from the basis. The error of the conduction bottoms' distance is about ±0.07 eV.", "With spin–orbit coupling and the spins along c, the gap is 6.26 eV and the two spins' conduction bottoms lie 0.42 eV apart. The shifts are those of like states in self-consistent r²SCAN+U, at the edges' k-points and others near them in energy. That run has a U of 4 eV, starts from the collinear filling of the d orbitals, and tries no other.", "The main G₀W₀ runs broaden the response by 0.1 eV, on 512 frequencies, and find the self-energy by VASP's spectral method, with their GW step on an unpatched build. Those for the basis's effect, of which only the differences are used, broaden it by 0.4 eV, on 128, with the same method and build. The numerical error has no term for either broadening, which can leave the gap too wide where the starting gap is narrow.", "The remaining notes are on the crystal's structure and ground state.", "The magnetic order is undecided, since the lowest states are too close to rank with confidence.", "The gap depends on the order: in r²SCAN+U and on the same k-points, another state, with opposed spins and no net moment, has a gap that is 0.21 eV wider."]}, "run_times": {"this_property": ["VASP, G₀W₀@r²SCAN quasiparticle energies with ground states in r²SCAN+U and r²SCAN, 4 runs (8 atoms, spin-polarised): from 2.1 min (4 k-points, 272 bands, 100 eV screening cutoff) to 8.7 min (4 k-points, 1,040 bands, 260 eV screening cutoff) on 16 vCPUs, summing to 24 min.", "VASP, G₀W₀@r²SCAN quasiparticle energies with ground states in r²SCAN+U and r²SCAN (8 atoms, 4 k-points, 1,952 bands, 400 eV screening cutoff, spin-polarised): 27 min on 32 vCPUs (AMD EPYC).", "VASP, r²SCAN+U band energies with and without spin–orbit coupling, including ground states in r²SCAN+U and r²SCAN (8 atoms, 4 k-points, spin-polarised): 2.3 min on 16 vCPUs (Intel Xeon).", "Together these used 22 vCPU-hours."]}}